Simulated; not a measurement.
{"formula": "KTl2NpCl8", "space_group": "P2/m", "property": "plasma frequency and Fermi velocity", "method": {"name": "r²SCAN+rVV10", "program": "The DFT code and BoltzTraP2 26.3.1", "known_error": "In our tests on 28 metals, its plasma frequencies missed the measured ones by 13% in the median and were mostly too high, most of all in the magnets Fe and FeSn, at 1.7 and 2.6 times the measured."}, "notes": ["BoltzTraP2 interpolated the bands from 1090 irreducible k-points. The sums over the Fermi surface are at 300 K, without spin–orbit coupling. The plasma frequency is Drude's, unscreened. All electrons are taken to have one mean free path λ, which isn't calculated. Correlations that make electrons heavier are left out.", "In reality an actinide's 5f bands are much changed by spin–orbit coupling and by correlation, which are left out, so these figures are only a rough guide wherever those bands reach the Fermi level.", "These are the figures of the magnetic order that is given, and can change much with that order.", "The remaining notes are on the crystal's structure and ground state.", "A partly filled 5f shell has several states in r²SCAN, and a calculation can end in one that is up to 0.1 eV per atom above the lowest, with another gap and another ranking of the magnetic orders.", "The ground state's moments on neptunium are the spins alone, without the orbital moments that spin–orbit coupling brings. The real moments on neptunium, and their order, may be quite different, or they may vanish.", "r²SCAN+rVV10 can give a metal moments that are too large, or that the real one lacks, and can choose the wrong order."], "caution": "Some of these results are doubtful; see the notes after them.", "values": {"plasma_frequency_eV": 0.17, "rms_fermi_velocity_1e5_m_per_s": 0.98, "resistivity_times_mean_free_path_1e-16_ohm_m2": null, "lowest_plasma_frequency_eV": 0.11, "highest_plasma_frequency_eV": 0.25, "resistivity_times_mean_free_path_along_best_axis_1e-16_ohm_m2": null, "resistivity_times_mean_free_path_along_worst_axis_1e-16_ohm_m2": null, "spin_polarisation_of_current_percent": 57}, "structure": {"cell": {"a": 6.599, "b": 8.95, "c": 6.604, "beta": 91.59}, "sites": [["K", "1a", 0, 0, 0], ["Tl", "2l", 0.5, 0.2456, 0.5], ["Np", "1b", 0, 0.5, 0], ["Cl", "2m", 0.3829, 0, 0.2611], ["Cl", "2n", 0.3392, 0.5, 0.2103], ["Cl", "4o", 0.1273, 0.289, 0.7624]], "relaxed_in": "r²SCAN+rVV10", "starting_structure": "a calculated one from the Alexandria database"}, "ground_state": {"method": "r²SCAN+rVV10", "program": "dft", "energy_above_hull_meV_per_atom": 112, "magnetic_order": "ferromagnetic"}, "notes_on_the_results": {"notes": ["The plasma frequency is 0.25 eV along b, 0.12 at 22° from a and 0.11 at 22° from the normal to the ab plane, with a root mean square of 0.17.", "The resistivity times λ is 1000 × 10⁻¹⁶ Ω m² along b, 2700 at 12° from [10−1] and 3000 at 12° from [101], with a harmonic mean of 1800. A product of over 999 isn't given as a value, since it is only rough, and the k-mesh's noise can make it far too low.", "The mean plasma frequency is 0.15 eV for the majority spin and 0.08 eV for the minority spin, which add in squares. In these sums the two spins have 0.02 and 0.02 states per eV and atom, with root-mean-square velocities of 1.11 and 0.72 × 10⁵ m/s. With one relaxation time, the current's spin polarisation is 57%, in favour of the majority spin.", "A plasma frequency under 0.2 eV may be mostly the k-mesh's noise.", "In this method it has few carriers, whose number rests on a slight overlap of the bands, so these figures are only rough.", "The remaining notes are on the crystal's structure and ground state.", "The crystal's strongest bonds, judged by their lengths, formed layers before its relaxation, and now form a three-dimensional network.", "r²SCAN puts the filled 5f levels of neptunium too high and the empty ones too low, which can close a gap, and then makes its magnetic order unreliable. Such salts are usually insulators, so the real crystal may well have a gap."]}, "run_times": {"this_property": ["r²SCAN+rVV10 single point with band energies, 8 runs (12 atoms, 256 k-points, spin-polarised): from 52 s (bands at 65 k-points) to 4.0 min (bands at 320 k-points) on 16 vCPUs, summing to 23 min.", "BoltzTraP2, band interpolation and Boltzmann transport, 4 runs (12 atoms, 6 bands): from 3 s (65 irreducible k-points) to 6 s (1,090 irreducible k-points) on 4 vCPUs (Intel Xeon), summing to 16 s.", "Together these used 6.2 vCPU-hours."]}}